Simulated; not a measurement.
{"formula": "SnTe2", "space_group": "P2_1/m", "property": "relaxed structure and formation energy", "method": {"name": "r²SCAN+rVV10", "program": "dft"}, "notes": ["A learned potential took the relaxation's first steps, and DFT finished it. No distortion of lower symmetry was looked for, except any that an order of spins or orbitals brings, so the crystal may be unstable against one.", "The values with spin–orbit coupling rest on a further run, with no atom moved. All the others leave it out.", "The hull is built from a list of measured and predicted phases of these elements, in the same method. Most of those were relaxed by a learned potential and then loosely by DFT, which in a few left the potential's cell as it was.", "The states at the Fermi level are averaged over about 0.1 eV.", "A label such as Te1 counts that element's sites, in the structure's order.", "The formation energy is relative to grey Sn and trigonal Te."], "values": {"formation_energy_eV_per_atom": -0.147, "energy_above_hull_meV_per_atom": 48, "cohesive_energy_eV_per_atom": 2.97, "band_gap_eV": 0.0, "states_at_fermi_level_per_eV_per_atom": 0.2, "unenhanced_sommerfeld_coefficient_mJ_per_K2_per_mol_of_atoms": 0.46, "density_g_per_cm3": 6.42, "volume_Å3_per_atom": 32.23, "magnetic_order": "none", "formation_energy_with_spin_orbit_eV_per_atom": -0.145, "band_gap_with_spin_orbit_eV": 0.0, "states_at_fermi_level_with_spin_orbit_per_eV_per_atom": 0.19, "dimensions_of_bonding": 3, "is_polar": false, "nearest_neighbours_Å": {"Sn–Te": 2.93, "Te–Te": 3.02}, "neighbours": {"Sn": "6 Te at 2.93 to 3.44 Å", "Te1": "3 Sn (2 at 2.93 and 1 at 2.95 Å)", "Te2": "2 Te at 3.02 Å and 3 Sn (2 at 3.08 and 1 at 3.44 Å)"}, "lowest_mixture_of_other_formulas": [{"formula": "Sn3Te4", "space_group": "R-3m", "share_of_atoms": 0.778, "formation_energy_eV_per_atom": -0.252, "structure_is_from": "Alexandria"}, {"formula": "Te", "share_of_atoms": 0.222}], "energy_above_that_mixture_meV_per_atom": 48}, "structure": {"cell": {"a": 6.234, "b": 4.261, "c": 7.416, "beta": 100.94}, "sites": [["Sn", "2e", 0.0328, 0.25, 0.237], ["Te", "2e", 0.2659, 0.25, 0.9255], ["Te", "2e", 0.6748, 0.25, 0.5383]], "relaxed_in": "r²SCAN+rVV10", "before_relaxation": {"source": "a calculated one from the Open Quantum Materials Database", "space_group": "P2_1/m", "cell": {"a": 6.791, "b": 4.255, "c": 7.199, "beta": 105.66}, "sites": [["Sn", "2e", 0.0434, 0.25, 0.2429], ["Te", "2e", 0.2513, 0.25, 0.9355], ["Te", "2e", 0.6567, 0.25, 0.5096]]}}, "notes_on_the_results": {"notes": ["Through its 6 Te, Sn shares edges with 6 Sn.", "Another structure of this formula, one built by analogy with a form of SnS₂, in space group P6_3mc, lies 5 meV per atom below the crystal. That structure has a formation energy of −0.153 eV per atom and 31.8 Å³ per atom, and is listed with 6 atoms in its primitive cell. On its own mesh of k-points, that structure's gap is zero in r²SCAN+rVV10.", "No moments survive from a start with parallel spins.", "It has no gap, as the valence and conduction bands overlap, by at least 0.45 eV.", "With spin–orbit coupling it has no gap, as the valence and conduction bands overlap by at least 0.38 eV. Without it there is none, as they overlap by at least 0.45 eV. The two overlaps come from different k-points, so a change in them needn't all be the coupling's."], "on_the_method": {"known_error": "On compounds with a large volume per atom in our tests, it missed measured formation enthalpies by 0.06 eV per atom and volumes by 1.7% on average. Its competing phases and elements may have used any of our builds. Put on one zero, their energies agreed within 0.13 meV per atom in nine of ten, but about one magnetic run in fifty ended in another state."}}, "run_times": {"relaxation_and_ground_state": ["The learned potential PET-MAD, first guess at the structure, which DFT may not use (6 atoms): 13 s on 4 vCPUs (AMD EPYC).", "r²SCAN+rVV10 single point, 3 runs (6 atoms): from 8 s (160 k-points, light settings) to 16 s (160 k-points, spin-polarised, light settings) on 4 vCPUs (AMD EPYC), summing to 36 s.", "r²SCAN+rVV10 relaxation, 3 runs (6 atoms): from 10 s (96 k-points, 9 steps) to 27 s (448 k-points, 9 steps) on 16 vCPUs (AMD EPYC), summing to 53 s.", "r²SCAN+rVV10 single point with band energies, 2 runs (6 atoms, 240 k-points): 9 s (bands at 335 k-points) and 20 s (bands at 1,058 k-points) on 16 vCPUs (AMD EPYC).", "r²SCAN+rVV10 single point with band energies, 2 runs (6 atoms, 240 k-points, bands at 40 k-points): 13 to 16 s each on 4 vCPUs (AMD EPYC).", "r²SCAN+rVV10 single point with density of states (6 atoms, 120 k-points, 960-point k-mesh for the density of states): 8 s on 16 vCPUs (AMD EPYC).", "r²SCAN+rVV10+SOC single point with density of states (6 atoms, 120 k-points, 960-point k-mesh for the density of states): 30 s on 16 vCPUs (AMD EPYC).", "r²SCAN+rVV10+SOC single point with band energies (6 atoms, 120 k-points, bands at 15 k-points): 14 s on 16 vCPUs (AMD EPYC).", "Together these used 41 vCPU-minutes."]}}